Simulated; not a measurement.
{"formula": "La4CoIr", "space_group": "Cmmm", "property": "electric field gradients and quadrupole couplings", "method": {"name": "r²SCAN", "program": "dft", "known_error": "These runs use's own PAW data, which differ from the ground state's."}, "notes": ["The gradients are for atoms at rest. Vzz is the tensor's principal value of largest size. A coupling is the size of eQVzz/h, for the isotope's tabulated quadrupole moment Q (Stone, IAEA, INDC(NDS)-0833, 2021). A site's number counts its element's sites in the structure's order.", "Spin–orbit coupling is left out, which can move the gradients at and beside Ir. In our tests it moved some heavy elements' by next to nothing, and Bi's in Bi₂Se₃ by over half.", "The remaining notes are on the crystal's structure and ground state.", "r²SCAN puts the magnetic metals Cr, Fe and Co too low in energy beside many of their compounds, so one that has been made can seem unstable, most of all where that element is among its competing phases."], "caution": "Some of these results are doubtful; see the notes after them.", "values": {"sites": {"La1": {"Vzz_1e21_V_per_m2": 1.91, "asymmetry": 0.51, "isotope": "139La", "quadrupole_coupling_size_MHz": 9.49, "highest_NQR_line_MHz": 1.98}, "La2": {"Vzz_1e21_V_per_m2": -6.81, "asymmetry": 0.74, "isotope": "139La", "quadrupole_coupling_size_MHz": 33.9, "highest_NQR_line_MHz": 6.84}, "Co": {"Vzz_1e21_V_per_m2": -5.64, "asymmetry": 0.62, "isotope": "59Co", "quadrupole_coupling_size_MHz": 57.3, "highest_NQR_line_MHz": 11.8}, "Ir": {"Vzz_1e21_V_per_m2": -19.0, "asymmetry": 0.44, "Vzz_axis": "along a (towards a neighbouring La)", "isotope": "191Ir", "quadrupole_coupling_size_MHz": 375, "highest_NQR_line_MHz": 194}}}, "structure": {"cell": {"a": 9.4, "b": 9.773, "c": 4.206}, "sites": [["La", "4g", 0.316, 0, 0], ["La", "4j", 0, 0.1947, 0.5], ["Co", "2c", 0.5, 0, 0.5], ["Ir", "2a", 0, 0, 0]], "relaxed_in": "r²SCAN", "starting_structure": "a calculated one from the Alexandria database"}, "ground_state": {"method": "r²SCAN", "program": "dft", "energy_above_hull_meV_per_atom": 60, "magnetic_order": "none"}, "notes_on_the_results": {"notes": ["By Löwdin's projections in the DFT code, Ir's d orbitals hold 8.10 electrons, and dxy + dx²−y² − (dxz + dyz)/2 − dz² is +0.01, with z along the axis of Vzz. These counts move charge from anions to cations, so they compare only between sites with like neighbours, and to about 0.03 electron. A positive imbalance makes Vzz more positive, but uneven p orbitals, which aren't counted, often outweigh it.", "The gradient at Ir is less sure than the known error says.", "At La1, La2 and Co, a coarser mesh of k-points may change the gradient by up to a quarter, or by 0.04 × 10²¹ V/m² where it is small."]}, "run_times": {"this_property": ["r²SCAN single point with electric field gradients (6 atoms, 2,016 k-points): 3.7 min on 4 vCPUs (Intel Xeon).", "r²SCAN single point with electric field gradients on a coarser k-mesh as a check (6 atoms, 1,000 k-points): 39 s on 4 vCPUs (Intel Xeon).", "r²SCAN single point (6 atoms, 480 k-points): 34 s on 4 vCPUs (AMD EPYC).", "Together these used 20 vCPU-minutes."]}}